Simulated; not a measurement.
{"formula": "Ag2In2TeSe3", "space_group": "C2", "property": "orbital make-up of the electronic states", "method": {"name": "r²SCAN+rVV10, with Löwdin's projections of the states", "program": "our DFT code", "known_error": "In our tests on 61 crystals, our DFT code and VASP agreed within 0.05 eV on a centre and 1 point on a share nine times in ten, but another choice of orbitals often changes a share by 10 to 60% of itself, and typically moves a centre by 0.1 eV, or by 0.3 for an early metal's d and 0.7 for a metal's p."}, "notes": ["Our DFT code projects the states on free atoms' orbitals, made orthogonal by Löwdin's method, and our own script averages over energy, so counts and shares are approximate.", "A shell's centre is the mean energy of the middle 80% of its filled states, over all its element's atoms, and its marks are the means around their 10% and 90% points. Its count includes its share of the bonds, so a formally empty shell has one too.", "Energies are from the valence-band top, and states are counted down to −12 eV, or −17 for In 5s, In 5p, Te 5s, Te 5p and Se 4p. A shell may have gaps between its marks, so its centre is a mean and needn't be a level. Weight in a distant band can pull a mark far out, and the centre too.", "The shares of the highest filled and the lowest empty state are means over any states that are degenerate with them. Those within 0.3 eV can differ, since a flatter band nearby can outweigh that state.", "These states are calculated without spin–orbit coupling, which would split In 5p, Se 4p and Te 5p, and could mix or swap the make-up of the band edges.", "The remaining notes are on the crystal's structure and ground state.", "The ground state's two gaps alone don't show whether spin–orbit coupling has inverted the bands.", "r²SCAN+rVV10 puts Cu's and Ag's filled d levels too high, so such a compound's gap is typically 0.6 to 1.1 eV too narrow, and can close."], "caution": "Some of these results are doubtful; see the notes after them.", "values": {"filled_shells": {"Ag 4d": {"electrons_per_atom": 9.9, "centre_eV": -3.41, "lower_mark_eV": -4.3, "upper_mark_eV": -1.6}, "In 5s": {"electrons_per_atom": 1.1, "centre_eV": -6.27, "lower_mark_eV": -12.3, "upper_mark_eV": -3.4}, "In 5p": {"electrons_per_atom": 1.6, "centre_eV": null, "lower_mark_eV": null, "upper_mark_eV": -1.6}, "Te 5s": {"electrons_per_atom": 1.7, "centre_eV": -11.09, "lower_mark_eV": -11.4, "upper_mark_eV": -7.6}, "Te 5p": {"electrons_per_atom": 4.5, "centre_eV": -2.44, "lower_mark_eV": -5.0, "upper_mark_eV": -0.5}, "Se 4p": {"electrons_per_atom": 4.7, "centre_eV": -2.91, "lower_mark_eV": -5.3, "upper_mark_eV": -0.8}}, "shares_within_0.3_eV_of_the_valence_band_top_percent": {"Se 4p": 49, "Te 5p": 25, "Ag 4d": 21, "In 5p": 2, "the rest": 3}, "shares_within_0.3_eV_of_the_conduction_band_bottom_percent": {"In 5s": 28, "Se 4p": 16, "Te 5p": 6, "Te 5s": 4, "Ag 4d": 2, "In 5p": 1, "the rest": 43}, "shares_of_the_highest_filled_state_percent": {"Se 4p": 54, "Te 5p": 22, "Ag 4d": 21, "the rest": 2}, "shares_of_the_lowest_empty_state_percent": {"In 5s": 31, "Se 4p": 8, "Te 5s": 5, "Te 5p": 4, "In 5p": 1, "the rest": 51}}, "structure": {"cell": {"a": 13.485, "b": 6.165, "c": 6.248, "beta": 116.81}, "sites": [["Ag", "4c", 0.1331, 0, 0.8679], ["In", "4c", 0.1272, 0.5196, 0.3848], ["Te", "2a", 0, 0.2526, 0], ["Se", "2b", 0, 0.7603, 0.5], ["Se", "4c", 0.2507, 0.2659, 0.7412]], "relaxed_in": "r²SCAN+rVV10", "starting_structure": "a calculated one from the Open Quantum Materials Database"}, "ground_state": {"method": "r²SCAN+rVV10", "program": "our DFT code", "energy_above_hull_meV_per_atom": 8, "magnetic_order": "none"}, "notes_on_the_results": {"notes": ["Part of In 5p lies far down, among the s bands, which pull its lower mark down to −12.9 eV, and can pull its centre too, which comes out at −5.18 eV, so neither is given as a value.", "At the conduction-band bottom the band is so light that few k-points lie near it, so the shares within 0.3 eV of it may be off by 10 points.", "The rest of the states lies in shells that aren't named, such as most elements' outer s, or in no orbital, as between the atoms. At the conduction-band bottom it is so large that the named shells are a poor description. Most metals' empty p shells aren't projected on, so their neighbours' counts and shares take in part of that weight."]}, "run_times": {"this_property": ["Our DFT code, r²SCAN+rVV10 single point with density of states (8 atoms, 6×6×6 k-mesh, 10×10×10 k-mesh for the density of states): 58 s on 16 vCPUs (AMD EPYC)."]}}